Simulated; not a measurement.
{"formula": "C12H14ClN3", "space_group": "P-1", "property": "effective masses", "method": {"name": "r²SCAN+rVV10 without spin–orbit coupling or phonons, as the bare bands' conductivity masses, averaged over each edge's carriers at 300 K", "program": "The DFT code and BoltzTraP2 26.3.1"}, "notes": ["A carrier's mass is the harmonic mean over directions.", "The distance to the next band is the least at one k-point, among the states within 0.1 eV of the edge.", "Coordinates of k are in the reciprocal axes of the conventional cell."], "caution": "Some of these results are doubtful; see the notes after them.", "structure": {"cell": {"a": 6.193, "b": 8.099, "c": 11.578, "alpha": 76.26, "beta": 79.25, "gamma": 88.85}, "sites": [["C", "2i", 0.0168, 0.4884, 0.2674], ["C", "2i", 0.0841, 0.4878, 0.1447], ["C", "2i", 0.1162, 0.9677, 0.1222], ["C", "2i", 0.1465, 0.8975, 0.3393], ["C", "2i", 0.1487, 0.4089, 0.3496], ["C", "2i", 0.2732, 0.4068, 0.1058], ["C", "2i", 0.3235, 0.8835, 0.4161], ["C", "2i", 0.341, 0.3312, 0.3109], ["C", "2i", 0.3999, 0.3283, 0.1898], ["C", "2i", 0.4232, 0.8085, 0.1901], ["C", "2i", 0.4591, 0.2743, 0.7236], ["C", "2i", 0.4703, 0.7318, 0.406], ["H", "2i", 0.0145, 0.4477, 0.9193], ["H", "2i", 0.0428, 0.0993, 0.8599], ["H", "2i", 0.0238, 0.7932, 0.3756], ["H", "2i", 0.0611, 1.0176, 0.3363], ["H", "2i", 0.0889, 0.102, 0.1209], ["H", "2i", 0.1019, 0.4132, 0.444], ["H", "2i", 0.2074, 0.9571, 0.0344], ["H", "2i", 0.244, 0.8742, 0.5101], ["H", "2i", 0.323, 0.4057, 0.0111], ["H", "2i", 0.3866, 0.6126, 0.4597], ["H", "2i", 0.3816, 0.2582, 0.5572], ["H", "2i", 0.4246, 1.0002, 0.3858], ["H", "2i", 0.4483, 0.2769, 0.373], ["H", "2i", 0.4787, 0.8041, 0.0963], ["N", "2i", 0.1709, 0.4334, 0.6852], ["N", "2i", 0.2414, 0.8936, 0.2146], ["N", "2i", 0.28, 0.3549, 0.7658], ["Cl", "2i", 0.3598, 0.7726, 0.8567]], "relaxed_in": "r²SCAN+rVV10", "starting_structure": "a measured one from the Crystallography Open Database"}, "values": {"electron_mass_mₑ": 2.3, "electron_masses_by_direction_mₑ": {"at 12° from [1−10]": 0.97, "at 5° from [110]": 4.0, "at 4° from the normal to the ab plane": 26}, "electron_density_of_states_mass_mₑ": 3.6, "effective_density_of_conduction_states_at_300_K_per_cm3": 1.7e+20, "conduction_bottom_at": "zone-boundary point k = (0, 0, 0.5)", "distance_to_the_next_conduction_band_eV": 0.01, "hole_mass_mₑ": 3.5, "hole_masses_by_direction_mₑ": {"at 21° from a": 1.6, "at 18° from [110]": 5.2, "at 7° from the normal to the ab plane": 29}, "hole_density_of_states_mass_mₑ": 3.7, "effective_density_of_valence_states_at_300_K_per_cm3": 1.8e+20, "valence_top_at": "Γ", "distance_to_the_next_valence_band_eV": 0.07}, "ground_state": {"method": "r²SCAN+rVV10", "program": "dft", "energy_above_hull_meV_per_atom": 255, "magnetic_order": "none"}, "notes_on_the_results": {"notes": ["The remaining notes are on the crystal's structure and ground state.", "Its volume ends 8% smaller than in the measured structure from which it began. The calculation leaves out thermal and zero-point expansion.", "In our tests on crystals of molecules, so narrow a gap in r²SCAN+rVV10 was typically 25 to 40% narrower than HSE06's, which may itself be too narrow."], "on_the_method": {"known_error": "We have no test on crystals of molecules or on bands as narrow as its holes', whose masses depend strongly on the functional, and whose real carriers often hop as small polarons."}}, "run_times": {"this_property": ["r²SCAN+rVV10 single point with band energies, 5 runs (60 atoms, 20 k-points): from 23 s (bands at 50 k-points) to 43 s (bands at 320 k-points) on 16 vCPUs (AMD EPYC), summing to 3.0 min.", "BoltzTraP2, band interpolation and Boltzmann transport (60 atoms, 4 bands, 571 irreducible k-points): 5 s on 4 vCPUs (AMD EPYC).", "Together these used 48 vCPU-minutes."]}}